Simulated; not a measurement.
{"formula": "VS2", "space_group": "R-3m", "property": "one free layer's structure and bands, and the energy to peel it off the crystal", "method": {"name": "r²SCAN+rVV10, with HSE06 for the gap that is marked so", "program": "dft", "known_error": "Layers with moments or a Hubbard U are all but untested against measurement, and in our tests of r²SCAN+rVV10 on others its exfoliation energies lay within the wide scatter of measurements for three crystals and 35% under the one measurement for a fourth, the gaps of 11 monolayers were on average a fifth narrower than tunnelling spectra give on a substrate (which itself narrows them), and the ionisation energies of three dichalcogenides were within 0.15 eV of the usual values on a substrate, so that with the narrow gaps their affinities came out 0.4 to 0.6 eV too large, while wide-gap BN's ionisation energy was 1.5 eV too small. Those tests were all without HSE06."}, "notes": ["The layer's values leave out spin–orbit coupling.", "The free layer keeps the order of spins that it has within the crystal, and no other was tried.", "The shortest contact between the crystal's layers is S–S.", "The layer was relaxed with about 14 Å of vacuum between its images, keeping its symmetry, and wasn't tested for distortions or unstable vibrations. Its cell is converged to about 0.3% by its stress, with any steps made between relaxations in fixed cells.", "The space group and the ground state are the bulk crystal's, as are the sizes of the errors in the later notes, though their warnings about the method hold for the layer too.", "The remaining notes are on the crystal's structure and ground state.", "r²SCAN+rVV10 can give a metal moments that are too large, or that the real one lacks, and can choose the wrong order."], "caution": "Some of these results are doubtful; see the notes after them.", "structure": {"free_layer": {"layer_group_in_its_standard_setting": "p-3m1", "cell": {"a": 3.252, "b": 3.252, "gamma": 120.0}, "columns": ["element", "x", "y", "height_Å", "moment_within_its_sphere_μB"], "atoms": [["V", 0.0, 0.0, 0.0, 1.06], ["S", 0.3333, 0.6667, -1.426, -0.11], ["S", 0.6667, 0.3333, 1.426, -0.11]], "relaxed_in": "r²SCAN+rVV10"}, "bulk_crystal": {"cell": {"a": 3.252, "c": 35.063}, "sites": [["V", "6c", 0, 0, 0.082], ["S", "6c", 0, 0, 0.2107], ["S", "6c", 0, 0, 0.3748]], "relaxed_in": "r²SCAN+rVV10", "starting_structure": "a calculated one from the Open Quantum Materials Database"}}, "values": {"exfoliation_energy_meV_per_Å2": 22.6, "exfoliation_energy_meV_per_atom": 69, "exfoliation_energy_from_a_better_stacking_meV_per_Å2": 23.8, "layer_band_gap_eV": 0.1, "layer_gap_is_direct": false, "layer_least_direct_gap_within_one_spin_eV": 0.42, "layer_valence_top_at": "Γ", "layer_conduction_bottom_at": "M", "layer_band_gap_hse06_eV": 0.58, "layer_ionisation_energy_eV": 5.74, "layer_electron_affinity_eV": 5.65, "layer_magnetic_order": "ferromagnetic", "layer_net_moment_μB_per_formula_unit": 1.0, "layer_thickness_between_outermost_nuclei_Å": 2.85, "layer_strain_when_freed_percent": 0.0, "layer_spacing_in_the_crystal_Å": 5.84, "shortest_contact_between_layers_Å": 3.46}, "ground_state": {"method": "r²SCAN+rVV10", "program": "dft", "energy_above_hull_meV_per_atom": 31, "magnetic_order": "ferromagnetic", "kind_of_order_is_decided_in_this_method": false}, "notes_on_the_results": {"notes": ["Those differ slightly, which adds to the error of any difference between the runs, and can by itself fail a check.", "By an estimate from runs of rigid layers, the crystal would gain 1.2 meV/Å² by sliding its layers to another stacking.", "The edges of the layer's gap belong to opposite spins.", "Where the edges lie is less sure than the gap, since other valleys may come close.", "In HSE06, by the DFT code, at the same positions and without spin–orbit coupling, the layer's gap is 0.58 eV. The crystal's gap in HSE06 is zero.", "r²SCAN can give a metal moments that the real one lacks, so the layer's may be false, and so may the gap that it has with them.", "The remaining notes are on the crystal's structure and ground state.", "Another structure of this formula, one from the Materials Project in space group P6_3/mmc, lies 17 meV per atom below the crystal.", "The magnetic order is undecided, since the lowest states are too close to rank with confidence.", "The V ions lie on a symmetry axis and, by a rough count from the net moment, may have their d level partly filled, and no run started from a Jahn–Teller distortion that alternates from ion to ion. So r²SCAN+rVV10 could have missed a gap that needs such a distortion, or an order of the orbitals or charges.", "The ground state's bands, in r²SCAN+rVV10, touch or overlap only slightly, and that functional can close a real gap."]}, "run_times": {"this_property": ["r²SCAN+rVV10 single point, 9 runs (6 atoms, 1,734 k-points, spin-polarised): 7 to 24 s each on 16 vCPUs, summing to 2.2 min.", "r²SCAN+rVV10 single point, 2 runs (3 atoms, spin-polarised, cell with vacuum): 4 s (100 k-points) and 21 s (289 k-points) on 4 vCPUs.", "r²SCAN+rVV10 relaxation in a fixed cell, 2 runs (3 atoms, 289 k-points, spin-polarised, cell with vacuum, 3 steps): 5 s each on 16 vCPUs (AMD EPYC).", "r²SCAN+rVV10 single point with band energies (3 atoms, 100 k-points, bands at 172 k-points, spin-polarised, cell with vacuum): 4 s on 16 vCPUs (AMD EPYC).", "r²SCAN+rVV10 single point with band energies (3 atoms, 100 k-points, bands at 54 k-points, spin-polarised, cell with vacuum): 6 s on 4 vCPUs (AMD EPYC).", "HSE06 single point with band energies, 5 runs (spin-polarised): from 12 s (3 atoms, 98 k-points, bands at 4 k-points, cell with vacuum) to 30 s (6 atoms, 128 k-points, bands at 5 k-points) on 16 vCPUs (AMD EPYC), summing to 1.8 min.", "PBEsol+U single point, 2 runs (25 k-points, spin-polarised): 3 s (6 atoms) and 7 s (3 atoms, cell with vacuum) on 4 vCPUs.", "PBEsol+U search for the lowest filling of the orbitals, 2 runs (25 k-points, spin-polarised, light settings): 50 s (3 atoms, cell with vacuum) and 1.9 min (6 atoms) on 4 vCPUs (Intel Xeon).", "PBEsol+U single point, 8 runs (25 k-points, spin-polarised): from 4 s (3 atoms, cell with vacuum) to 24 s (6 atoms) on 4 vCPUs, summing to 66 s.", "Together these used 85 vCPU-minutes."]}}